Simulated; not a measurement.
{"formula": "MnIr6Ga5", "space_group": "Immm", "property": "relaxed structure and formation energy", "method": {"name": "r²SCAN", "program": "our DFT code", "known_error": "On magnetic metals in our tests, it missed measured formation enthalpies by 0.08 eV per atom and volumes by 2% on average. Its competing phases and elements may have used any of our builds. Put on one zero, their energies agreed within 0.13 meV per atom in nine of ten, but about one magnetic run in fifty ended in another state."}, "notes": ["A learned potential took the relaxation's first steps, and DFT finished it. No distortion of lower symmetry was looked for, except any that an order of spins or orbitals brings, so the crystal may be unstable against one.", "The values with spin–orbit coupling rest on a further run, with no atom moved and the spins started along c. All the others leave it out. In our tests on six compounds, our DFT code and VASP differed by 0.01 eV per atom on average in the coupling's effect on the formation energy.", "The hull is built from a list of measured and predicted phases of these elements, in the same method. Most of those were relaxed by a learned potential and then loosely by DFT, which in a few left the potential's cell as it was.", "In our tests the cohesive energies of 22 transition metals missed by 0.4 eV per atom on average, and a compound carries its elements' errors in proportion.", "The states at the Fermi level are averaged over about 0.1 eV.", "A label such as Ir1 counts that element's sites, in the structure's order.", "The formation energy is relative to antiferromagnetic δ-Mn (lower in r²SCAN than its usual form), fcc Ir and α-Ga.", "Our list of phases has no other structure of this formula, so none was compared.", "r²SCAN can give a metal moments that are too large, or that the real one lacks, and can choose the wrong order."], "caution": "Some of these results are doubtful; see the notes after them.", "values": {"formation_energy_eV_per_atom": -0.478, "energy_above_hull_meV_per_atom": 0, "cohesive_energy_eV_per_atom": 5.49, "band_gap_eV": 0.0, "states_at_fermi_level_per_eV_per_atom": 0.16, "unenhanced_sommerfeld_coefficient_mJ_per_K2_per_mol_of_atoms": 0.38, "density_g_per_cm3": 15.55, "volume_Å3_per_atom": 13.85, "magnetic_order": "antiferromagnetic", "kind_of_order_is_decided_in_this_method": false, "net_moment_μB_per_formula_unit": 0.0, "formation_energy_with_spin_orbit_eV_per_atom": -0.452, "band_gap_with_spin_orbit_eV": 0.0, "states_at_fermi_level_with_spin_orbit_per_eV_per_atom": 0.16, "dimensions_of_bonding": 3, "is_polar": false, "nearest_neighbours_Å": {"Ir–Ga": 2.59, "Mn–Ir": 2.65}, "neighbours": {"Mn": "8 Ir (4 at 2.65 and 4 at 2.66 Å) and 6 Ga (4 at 2.97 and 2 at 3.03 Å)", "Ir1": "6 Ga (4 at 2.59 and 2 at 2.61 Å), 2 Mn at 2.65 Å and 6 Ir (1 at 2.94, 4 at 3.05 and 1 at 3.13 Å)", "Ir2": "7 Ga at 2.59 to 2.64 Å, 1 Mn at 2.66 Å and 6 Ir at 2.97 to 3.07 Å", "Ga1": "8 Ir (4 at 2.59 and 4 at 2.64 Å), 2 Mn at 3.03 Å and 4 Ga at 3.03 Å", "Ga2": "8 Ir (2 at 2.59 and 6 at 2.61 Å) and 6 Ga (4 at 3.03 and 2 at 3.07 Å)", "Ga3": "8 Ir (2 at 2.59, 4 at 2.63 and 2 at 2.64 Å), 2 Mn at 2.97 Å and 4 Ga (2 at 3.03 and 2 at 3.07 Å)"}, "lowest_mixture_of_other_formulas": [{"formula": "MnIr4Ga3", "space_group": "I4/mmm", "share_of_atoms": 0.667, "formation_energy_eV_per_atom": -0.489, "structure_is_by_analogy": true}, {"formula": "IrGa", "space_group": "C2/m", "share_of_atoms": 0.333, "formation_energy_eV_per_atom": -0.441, "structure_is_by_analogy": true}], "energy_above_that_mixture_meV_per_atom": -5}, "structure": {"cell": {"a": 4.273, "b": 6.065, "c": 12.827}, "sites": [["Mn", "2a", 0, 0, 0], ["Ir", "4h", 0, 0.2421, 0.5], ["Ir", "8l", 0, 0.2534, 0.1694], ["Ga", "2d", 0.5, 0, 0.5], ["Ga", "4i", 0, 0, 0.3321], ["Ga", "4j", 0.5, 0, 0.1607]], "relaxed_in": "r²SCAN", "before_relaxation": {"source": "a calculated one from the Alexandria database", "space_group": "Immm", "cell": {"a": 4.323, "b": 6.097, "c": 12.973}, "sites": [["Mn", "2a", 0, 0, 0], ["Ir", "4h", 0, 0.2439, 0.5], ["Ir", "8l", 0, 0.2525, 0.1691], ["Ga", "2d", 0.5, 0, 0.5], ["Ga", "4i", 0, 0, 0.3324], ["Ga", "4j", 0.5, 0, 0.1608]]}}, "notes_on_the_results": {"notes": ["The IrGa in the mixture lies 11 meV per atom below a measured form, which is in space group Pm-3m (COD 1523837).", "The relaxed crystal is itself among the listed phases, one from Alexandria.", "The magnetic order is undecided, since the lowest states are too close to rank with confidence."]}, "run_times": {"relaxation_and_ground_state": ["The learned potential PET-OMat, first guess at the structure, which DFT may not use (12 atoms): 13 s on 4 vCPUs (AMD EPYC).", "Our DFT code, r²SCAN single point, 2 runs (12 atoms, spin-polarised): 12 s (72 k-points) and 21 s (243 k-points, light settings) on 4 vCPUs (AMD EPYC).", "Our DFT code, r²SCAN single point, 14 runs (spin-polarised): from 10 s (12 atoms, 432 k-points, light settings) to 98 s (48 atoms, 144 k-points) on 16 vCPUs (AMD EPYC), summing to 7.0 min.", "Our DFT code, r²SCAN relaxation, 2 runs (spin-polarised): 18 s (12 atoms, 240 k-points, 6 steps) and 2.5 min (48 atoms, 144 k-points, 4 steps) on 16 vCPUs (AMD EPYC).", "Our DFT code, r²SCAN single point with band energies (48 atoms, 144 k-points, bands at 96 k-points, spin-polarised): 3.7 min on 16 vCPUs (AMD EPYC).", "Our DFT code, r²SCAN single point with density of states (48 atoms, 30 k-points, 240-point k-mesh for the density of states, spin-polarised): 85 s on 16 vCPUs (AMD EPYC).", "Our DFT code, r²SCAN+SOC single point with density of states (48 atoms, 30 k-points, 240-point k-mesh for the density of states): 6.2 min on 16 vCPUs (AMD EPYC).", "Together these used 5.7 vCPU-hours."]}}